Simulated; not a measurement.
{"material": "amorphous HfO₂", "defect": "Co in place of Hf", "method": "These results are calculated by density functional theory, in the hybrid HSE06 unless a key names another functional. The film is modelled by 6 periodic cells, with no surface, which were chosen from 12 for a low energy and a wide gap. First the learned potential PET-MAD-S 1.6 quenched them from the melt at about 70 K/ps, with springs to keep hot anions from pairing. r²SCAN then aged each by keeping whichever of over 100 local disturbances lowered it, and r²SCAN+rVV10 relaxed it to zero stress. Plain r²SCAN then relaxed its atoms once more. Each site is a random Hf atom of a cell. The film only relaxes about the defect, and isn't melted or annealed with it, so an impurity that was there during growth may be bonded otherwise. Our plane-wave PAW DFT code relaxed each charge at fixed volume and spin, first in r²SCAN (500 eV) from distorted starts and from the neighbouring charges' structures, and then in HSE06 (450 eV) from the best of those, at Γ. Spin–orbit coupling and zero-point motion are left out. Charged cells have Kumagai and Oba's correction, and vertical levels that of Gake et al., both in our own code, with the film's dielectric constants from perturbation theory in r²SCAN, at Γ in one to three of its cells.", "known_error": "In our tests, mostly on vacancies, H and main-group guests in oxides and nitrides, a site's thermodynamic level in HSE06 moved by 0.05 eV in VASP at the same structures (root mean square), by 0.2 in a cell four times as large, and by 0.2 with 60% more starts, which moved a mean of six sites by 0.1. Most hardly moved, and a few by 1 eV or more. Those starts moved HSE06's vertical levels by 0.4 eV, and formation energies in both HSE06 and r²SCAN by 0.2, apart from two sites in Si₃N₄. Where we compared them, HSE06's gaps of such cells lay from about 1.5 eV under measured ones (SiO₂ and AlN) to about 1 over (Nb₂O₅), so whether a level near an edge is in a real film's gap isn't settled.", "check_against_measurements": "In HSE06, eleven vertical levels in amorphous oxides were 0.9 eV from measured absorption, photoemission and detrapping energies (root mean square), which misses our bar of 0.6, though an absorption also has the attraction that these leave out. The error in a change was 1.2 eV, against 2.1 for predicting none. HSE06's thermodynamic levels in two silicate glasses failed against redox potentials in melts: under 80% of pairs were in order, and changes were worse than predicting none. A melt compensates each charge and these cells don't, and the errors follow the defect's charge, by about 1 eV for each unit.", "definitions": "A level is the Fermi level at which two relaxed charges are equal in energy, whatever barrier lies between them. A vertical level keeps the atoms of its first charge, and has no attraction between electron and hole. Each method's edges are its own highest filled and lowest empty levels of the same cell with nothing added. They can be tail states, and they and the film's own traps can lie on the miscoordinated atoms that a fast quench leaves. U is the level at which a charge gains an electron less that at which it loses one. It is given only at sites where every carrier is on or beside the defect, and the spin on the Co changes in both steps with no bond between anions made or broken, so its mean needn't be the difference of the mean levels. A carrier counts as spread if under about half of it lies in a sphere of 15 atoms' volume. So small a cell can't hold a shallow, hydrogen-like state. A state with no unpaired electron is spin-restricted. Each method has its own state of each charge, which is the lowest that it found, except that one with a spread carrier has to be 0.7 eV lower to count, and one with a carrier trapped elsewhere 0.5 eV. Charges that weren't tried can be lower, as the film itself can trap further carriers. A bond is any contact within 0.45 Å of the covalent radii's sum that no third atom bridges at over 80°. Formation energies have the Fermi level at the method's own valence edge, and exchange atoms with fcc Co and hcp Hf. They leave out what the glass itself gained, where undoing the defect shows a gain. If the Co held all the change, its formal valence would be the charge plus 4. An atom's spin or share is that in its Voronoi cell.", "charges_tried": ["+1", "0", "−1", "−2", "−3"], "site": "1 of 6", "place_angstrom": [0.07, 6.25, 0.44], "bonds_of_the_Hf_that_was_there_in_r2scan": "O at 2.03, O at 2.08, O at 2.13, O at 2.13, O at 2.18, O at 2.19, O at 2.26, O at 2.78 Å", "the_host_cells_atoms_by_number_of_bonds_in_r2scan": {"Hf": {"6": 14, "7": 14, "8": 8}, "O": {"2": 1, "3": 41, "4": 29, "5": 1}}, "structure_before_relaxing_made_from_the_r2scan_host": {"lattice_angstrom": [[10.566, 0.143, -0.157], [0.142, 10.863, -0.103], [-0.16, -0.101, 11.085]], "positions_angstrom": {"Hf1": [2.83, 9.88, 4.2], "Hf2": [1.1, 7.46, 5.82], "Hf3": [1.39, 3.92, 6.67], "Hf4": [3.85, 0.9, 6.82], "Hf5": [7.63, 8.93, 0.02], "Hf6": [0.51, 0.97, 2.54], "Hf7": [5.43, 5.91, 0.82], "Hf8": [6.88, 2.79, 9.57], "Hf9": [0.2, 3.37, 9.79], "Hf10": [7.76, 5.95, 9.0], "Hf11": [4.7, 8.28, 9.58], "Hf12": [6.27, 1.46, 5.02], "Hf13": [2.4, 4.17, 1.29], "Hf14": [4.3, 10.54, 1.34], "Hf15": [9.91, 8.02, 3.05], "Hf16": [9.15, 10.54, 5.29], "Hf17": [3.37, 2.3, 9.87], "Hf18": [4.66, 7.24, 6.59], "Hf19": [7.89, 0.35, 2.36], "Hf20": [9.37, 0.56, 10.02], "Hf21": [6.86, 10.21, 8.13], "Hf22": [10.09, 8.23, 8.78], "Hf23": [8.76, 3.55, 6.16], "Hf24": [6.33, 8.5, 3.11], "Hf25": [0.06, 4.59, 3.46], "Hf26": [2.98, 2.38, 4.25], "Hf27": [1.3, 10.69, 7.79], "Hf28": [5.25, 2.62, 1.64], "Hf29": [8.43, 3.65, 1.19], "Hf30": [7.87, 7.48, 5.91], "Hf31": [2.57, 5.91, 9.0], "Hf32": [5.49, 4.24, 6.86], "Hf33": [1.37, 9.25, 11.39], "Hf34": [6.95, 5.21, 3.91], "Hf35": [3.57, 5.76, 3.68], "O36": [3.37, 9.23, 10.92], "O37": [9.57, 8.49, 5.09], "O38": [4.22, 0.54, 4.81], "O39": [8.63, 4.25, 3.15], "O40": [2.27, 2.12, 6.36], "O41": [9.65, 5.28, 9.69], "O42": [1.65, 5.54, 2.61], "O43": [7.63, 1.1, 8.89], "O44": [7.4, 4.0, 7.93], "O45": [3.64, 5.94, 1.58], "O46": [0.39, 12.24, 8.94], "O47": [6.81, 3.52, 5.24], "O48": [5.11, 5.43, 5.17], "O49": [10.19, 3.73, 7.6], "O50": [8.99, 2.66, 10.37], "O51": [10.46, 3.65, 5.08], "O52": [4.62, 2.68, 5.79], "O53": [3.1, 7.26, 5.18], "O54": [4.35, 1.15, 11.2], "O55": [5.33, 8.9, 7.7], "O56": [0.48, 11.11, 0.58], "O57": [2.15, -0.59, 2.12], "O58": [1.9, 2.61, -0.04], "O59": [2.14, 3.74, 8.69], "O60": [1.23, 8.68, 4.12], "O61": [7.28, 10.46, 4.15], "O62": [7.04, 4.73, 10.56], "O63": [3.84, 1.41, 2.5], "O64": [6.16, 7.8, 1.01], "O65": [2.97, 0.69, 8.67], "O66": [1.38, 2.88, 2.81], "O67": [6.01, 9.84, 10.01], "O68": [10.43, 4.32, 0.96], "O69": [8.49, 10.78, 0.35], "O70": [8.93, 7.05, 7.67], "O71": [0.64, 8.7, 7.35], "O72": [0.51, 8.13, 1.46], "O73": [8.61, 9.6, 9.19], "O74": [5.5, 6.5, 3.01], "O75": [8.98, 7.48, 10.52], "O76": [10.68, 6.4, 4.44], "O77": [6.57, 1.85, 3.04], "O78": [4.28, 3.85, 0.23], "O79": [2.4, 4.37, 4.91], "O80": [1.57, 5.08, 10.73], "O81": [3.95, 5.31, 7.51], "O82": [3.97, 3.81, 2.96], "O83": [7.83, 7.12, 3.82], "O84": [8.25, 5.44, 5.61], "O85": [5.99, 8.08, 5.23], "O86": [9.84, 10.76, 3.3], "O87": [0.06, 11.17, 6.43], "O88": [6.11, -0.6, 1.78], "O89": [9.62, 6.34, 2.04], "O90": [6.39, 6.3, 7.3], "O91": [4.21, 6.37, 10.19], "O92": [3.28, 7.69, 8.19], "O93": [6.61, 7.43, 9.67], "O94": [6.91, 2.36, 0.45], "O95": [5.85, 0.65, 6.95], "O96": [9.22, 1.97, 2.02], "O97": [1.09, 7.4, 10.07], "O98": [8.2, 1.56, 5.74], "O99": [6.47, 4.42, 1.95], "O100": [8.0, 9.49, 6.66], "O101": [0.52, 9.84, 9.56], "O102": [8.29, 8.94, 2.13], "O103": [1.32, 5.94, 7.26], "O104": [1.69, 0.76, 4.18], "O105": [2.78, 10.13, 6.31], "O106": [4.37, 9.18, 3.05], "O107": [5.03, 2.86, 8.65], "Co108": [0.07, 6.25, 0.44]}}, "gap_in_hse06_ev": 5.63, "gap_in_r2scan_ev": 4.49, "levels": [{"charges": "+1/0", "above_valence_edge_in_hse06_ev": 1.82, "below_conduction_edge_in_hse06_ev": 3.81, "above_valence_edge_in_r2scan_ev": 0.67}, {"charges": "0/−1", "above_valence_edge_in_hse06_ev": 1.36, "below_conduction_edge_in_hse06_ev": 4.27, "above_valence_edge_in_r2scan_ev": 0.78, "notes_on_hse06": ["Here the spin changes on the atoms beside the Co, and hardly on the Co itself."]}, {"charges": "−1/−2", "above_valence_edge_in_hse06_ev": 2.41, "below_conduction_edge_in_hse06_ev": 3.22, "above_valence_edge_in_r2scan_ev": 2.12}, {"charges": "−2/−3", "above_valence_edge_in_hse06_ev": 5.02, "below_conduction_edge_in_hse06_ev": 0.61, "above_valence_edge_in_r2scan_ev": 3.86}, {"charges": "+1/−1", "above_valence_edge_in_hse06_ev": 1.59, "below_conduction_edge_in_hse06_ev": 4.04, "above_valence_edge_in_r2scan_ev": 0.73}], "vertical_levels": [{"from_charge": "+1", "to_charge": "0", "above_valence_edge_in_hse06_ev": 3.26, "below_conduction_edge_in_hse06_ev": 2.37}, {"from_charge": "0", "to_charge": "+1", "above_valence_edge_in_hse06_ev": -0.3, "below_conduction_edge_in_hse06_ev": 5.93, "notes_on_hse06": ["Here it lies within the valence band."]}, {"from_charge": "0", "to_charge": "−1", "above_valence_edge_in_hse06_ev": 2.92, "below_conduction_edge_in_hse06_ev": 2.71}, {"from_charge": "−1", "to_charge": "0", "above_valence_edge_in_hse06_ev": 0.14, "below_conduction_edge_in_hse06_ev": 5.49}, {"from_charge": "−1", "to_charge": "−2", "above_valence_edge_in_hse06_ev": 3.33, "below_conduction_edge_in_hse06_ev": 2.3}, {"from_charge": "−2", "to_charge": "−1", "above_valence_edge_in_hse06_ev": 1.54, "below_conduction_edge_in_hse06_ev": 4.1}, {"from_charge": "−3", "to_charge": "−2", "above_valence_edge_in_hse06_ev": 3.54, "below_conduction_edge_in_hse06_ev": 2.09}], "u_by_charge_in_hse06_ev": {"−2": 2.61}, "states_in_hse06": [{"charge": "+1", "unpaired_electrons": 2, "carriers": "on or beside the defect", "lowest_of_the_charges_tried_at_fermi_levels": "below 1.59 eV", "formation_energy_in_r2scan_ev": 8.82, "correction_included_in_hse06_ev": -0.13, "bonds_of_the_added_Co": "O at 1.88, O at 1.88, O at 1.89, O at 1.90, O at 2.08, O at 2.16 Å", "new_bonds_between_anions": ["O68–O89 at 1.44 Å"], "atoms_with_most_spin": [{"atom": "Co108", "spin": 1.85}, {"atom": "O41", "spin": 0.11, "from_the_added_atom_angstrom": 2.1, "bonds": "Hf at 2.02, Hf at 2.06, Co at 2.08 Å"}], "other_minima": [{"uncorrected_energy_over_this_in_hse06_ev": 0.89, "unpaired_electrons": 2, "carriers": "some trapped elsewhere in the film"}, {"uncorrected_energy_over_this_in_hse06_ev": 1.1, "unpaired_electrons": 4}, {"uncorrected_energy_over_this_in_hse06_ev": 1.29, "unpaired_electrons": 4}, {"uncorrected_energy_over_this_in_hse06_ev": 1.46, "unpaired_electrons": 4}, {"uncorrected_energy_over_this_in_hse06_ev": 1.64, "unpaired_electrons": 2}, {"uncorrected_energy_over_this_in_hse06_ev": 1.66, "unpaired_electrons": 2}], "unpaired_electrons_tried_in_either_method": [0, 2, 4], "starts": {"HSE06": 8, "r²SCAN": 19}, "largest_force_ev_per_angstrom": 0.043, "relaxed_positions_of_atoms_that_moved_over_0.15_angstrom": {"Hf15": [9.97, 8.2, 3.07], "Hf25": [0.19, 4.49, 3.6], "O39": [8.71, 4.4, 3.14], "O42": [1.73, 5.5, 2.74], "O68": [10.47, 4.34, 1.25], "O76": [10.61, 6.49, 4.23], "O80": [1.41, 5.15, 10.75], "O86": [9.85, 10.61, 3.26], "O89": [9.77, 5.6, 1.14], "Co108": [0.15, 6.44, 0.01]}}, {"charge": "0", "unpaired_electrons": 5, "carriers": "on or beside the defect", "formation_energy_in_r2scan_ev": 9.49, "bonds_of_the_added_Co": "O at 1.87, O at 1.96, O at 1.97, O at 2.06, O at 2.14, O at 2.19 Å", "atoms_with_most_spin": [{"atom": "Co108", "spin": 3.16}, {"atom": "O68", "spin": 0.63, "from_the_added_atom_angstrom": 2.5, "bonds": "Hf at 2.17, Hf at 2.22, Hf at 2.43, Hf at 2.79 Å"}, {"atom": "O89", "spin": 0.58, "from_the_added_atom_angstrom": 1.9, "bonds": "Co at 1.87, Hf at 2.17, Hf at 2.57 Å"}, {"atom": "O41", "spin": 0.16, "from_the_added_atom_angstrom": 2.0, "bonds": "Co at 1.97, Hf at 2.05, Hf at 2.11 Å"}], "other_minima": [{"uncorrected_energy_over_this_in_hse06_ev": 0.41, "unpaired_electrons": 3}, {"uncorrected_energy_over_this_in_hse06_ev": 0.49, "unpaired_electrons": 1}], "unpaired_electrons_tried_in_either_method": [1, 3, 5], "starts": {"HSE06": 4, "r²SCAN": 18}, "largest_force_ev_per_angstrom": 0.02, "relaxed_positions_of_atoms_that_moved_over_0.15_angstrom": {"Hf15": [9.94, 7.9, 2.96], "Hf25": [0.14, 4.46, 3.54], "O42": [1.71, 5.49, 2.78], "O68": [10.49, 4.28, 1.2], "O89": [9.65, 6.18, 1.65], "Co108": [-0.02, 6.36, 0.2]}}, {"charge": "−1", "unpaired_electrons": 4, "carriers": "on or beside the defect", "lowest_of_the_charges_tried_at_fermi_levels": "above 1.59 eV and below 2.41 eV", "formation_energy_in_r2scan_ev": 10.27, "correction_included_in_hse06_ev": 0.28, "bonds_of_the_added_Co": "O at 1.89, O at 1.98, O at 2.03, O at 2.12, O at 2.17, O at 2.24 Å", "atoms_with_most_spin": [{"atom": "Co108", "spin": 3.15}, {"atom": "O89", "spin": 0.23, "from_the_added_atom_angstrom": 1.9, "bonds": "Co at 1.89, Hf at 2.00, Hf at 2.27 Å"}, {"atom": "O41", "spin": 0.14, "from_the_added_atom_angstrom": 2.0, "bonds": "Co at 2.03, Hf at 2.05, Hf at 2.09 Å"}, {"atom": "O68", "spin": 0.12, "from_the_added_atom_angstrom": 2.2, "bonds": "Hf at 2.12, Co at 2.17, Hf at 2.35, Hf at 2.44, Hf at 2.53 Å"}], "other_minima": [{"uncorrected_energy_over_this_in_hse06_ev": 0.03, "unpaired_electrons": 2}, {"uncorrected_energy_over_this_in_hse06_ev": 0.7, "unpaired_electrons": 0}], "unpaired_electrons_tried_in_either_method": [0, 2, 4], "starts": {"HSE06": 5, "r²SCAN": 19}, "largest_force_ev_per_angstrom": 0.021, "relaxed_positions_of_atoms_that_moved_over_0.15_angstrom": {"O42": [1.71, 5.5, 2.76], "Co108": [-0.11, 6.2, 0.41]}}, {"charge": "−2", "unpaired_electrons": 3, "carriers": "on or beside the defect", "lowest_of_the_charges_tried_at_fermi_levels": "above 2.41 eV and below 5.02 eV", "formation_energy_in_r2scan_ev": 12.39, "correction_included_in_hse06_ev": 0.74, "bonds_of_the_added_Co": "O at 2.01, O at 2.05, O at 2.07, O at 2.13, O at 2.17 Å", "atoms_with_most_spin": [{"atom": "Co108", "spin": 2.72}], "other_minima": [{"uncorrected_energy_over_this_in_hse06_ev": 0.52, "unpaired_electrons": 1}], "unpaired_electrons_tried_in_either_method": [1, 3], "starts": {"HSE06": 4, "r²SCAN": 14}, "largest_force_ev_per_angstrom": 0.016, "relaxed_positions_of_atoms_that_moved_over_0.15_angstrom": {"O42": [1.72, 5.5, 2.77], "O97": [1.21, 7.45, 9.96], "Co108": [-0.11, 6.11, 0.37]}}, {"charge": "−3", "unpaired_electrons": 2, "carriers": "on or beside the defect", "lowest_of_the_charges_tried_at_fermi_levels": "above 5.02 eV", "formation_energy_in_r2scan_ev": 16.26, "correction_included_in_hse06_ev": 1.36, "bonds_of_the_added_Co": "O at 1.91, O at 1.98, O at 2.04, O at 2.05 Å", "atoms_with_most_spin": [{"atom": "Co108", "spin": 2.1}, {"atom": "Hf29", "spin": -0.16, "from_the_added_atom_angstrom": 2.7, "bonds": "O at 2.05, O at 2.06, O at 2.13, O at 2.15, O at 2.20, O at 2.23 Å"}], "other_minima": [{"uncorrected_energy_over_this_in_hse06_ev": 0.35, "unpaired_electrons": 4, "carriers": "some trapped elsewhere in the film"}], "unpaired_electrons_tried_in_either_method": [0, 2, 4], "starts": {"HSE06": 2, "r²SCAN": 16}, "largest_force_ev_per_angstrom": 0.037, "relaxed_positions_of_atoms_that_moved_over_0.15_angstrom": {"Hf13": [2.2, 4.34, 1.17], "O41": [9.44, 5.13, 9.56], "O42": [1.74, 5.49, 2.81], "O62": [6.66, 4.8, 10.33], "O68": [10.52, 4.19, 1.17], "O72": [0.4, 8.42, 1.51], "O80": [1.42, 5.06, 10.58], "O82": [4.14, 3.8, 3.08], "O89": [9.71, 6.32, 2.2], "O97": [1.27, 7.51, 9.95], "Co108": [-0.84, 5.74, 0.49]}}]}